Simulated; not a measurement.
{"formula": "Ca3AlP3", "space_group": "Pnma", "property": "effective masses", "method": {"name": "r²SCAN without spin–orbit coupling or phonons, as the bare bands' conductivity masses, averaged over each edge's carriers at 300 K", "program": "The DFT code and BoltzTraP2 26.3.1", "known_error": "In our tests against HSE06 with spin–orbit coupling, r²SCAN's mean masses were 8% off for the electrons of 12 semiconductors and 13% off for the holes of nine, which were mostly too light."}, "notes": ["A carrier's mass is the harmonic mean over directions.", "The distance to the next band is the least at one k-point, among the states within 0.1 eV of the edge.", "The remaining notes are on the crystal's structure and ground state.", "The gap in r²SCAN is typically 20 to 30% too narrow, by our tests."], "caution": "The crystal's structure or ground state is in some doubt; see the notes after the results.", "structure": {"cell": {"a": 11.985, "b": 4.072, "c": 13.081}, "sites": [["Ca", "4c", 0.0716, 0.25, 0.1043], ["Ca", "4c", 0.2732, 0.25, 0.2902], ["Ca", "4c", 0.3548, 0.25, 0.001], ["Al", "4c", 0.0568, 0.25, 0.7027], ["P", "4c", 0.0414, 0.25, 0.3506], ["P", "4c", 0.0976, 0.25, 0.8822], ["P", "4c", 0.24, 0.25, 0.6271]], "relaxed_in": "r²SCAN", "starting_structure": "a calculated one from the Alexandria database"}, "values": {"electron_mass_mₑ": 0.4, "electron_masses_by_direction_mₑ": {"along b": 0.19, "along a": 0.74, "along c": 1.1}, "electron_density_of_states_mass_mₑ": 0.53, "effective_density_of_conduction_states_at_300_K_per_cm3": 9.8e+18, "conduction_bottom_at": "Γ", "distance_to_the_next_conduction_band_eV": 0.23, "hole_mass_mₑ": 0.81, "hole_masses_by_direction_mₑ": {"along b": 0.4, "along c": 1.4, "along a": 2.0}, "hole_density_of_states_mass_mₑ": 1.0, "effective_density_of_valence_states_at_300_K_per_cm3": 2.6e+19, "valence_top_at": "Γ", "distance_to_the_next_valence_band_eV": 0.0}, "ground_state": {"method": "r²SCAN", "program": "dft", "energy_above_hull_meV_per_atom": 0, "magnetic_order": "none"}, "notes_on_the_results": {"notes": ["The remaining notes are on the crystal's structure and ground state.", "Learned potentials relaxed some other structures of this formula and put them higher, and DFT didn't calculate them, so one may still be lower."]}, "run_times": {"this_property": ["r²SCAN single point with band energies, 6 runs (28 atoms, 20 k-points): from 15 s (bands at 24 k-points) to 43 s (bands at 320 k-points) on 16 vCPUs (AMD EPYC), summing to 3.0 min.", "BoltzTraP2, band interpolation and Boltzmann transport (28 atoms, 10 bands, 381 irreducible k-points): 12 s on 4 vCPUs (AMD EPYC).", "Together these used 49 vCPU-minutes."]}}